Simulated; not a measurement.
{"formula": "Rh5PdAl6", "space_group": "Immm", "property": "relaxed structure and formation energy", "method": {"name": "r²SCAN", "program": "dft", "known_error": "On alloys and other crystals with few anions or none in our tests, it missed measured formation enthalpies by 0.05 eV per atom and volumes by 1.5% on average. Its competing phases and elements may have used any of our builds. Put on one zero, their energies agreed within 0.13 meV per atom in nine of ten, but about one magnetic run in fifty ended in another state."}, "notes": ["A learned potential took the relaxation's first steps, and DFT finished it. No distortion of lower symmetry was looked for, except any that an order of spins or orbitals brings, so the crystal may be unstable against one.", "The hull is built from a list of measured and predicted phases of these elements, in the same method. Most of those were relaxed by a learned potential and then loosely by DFT, which in a few left the potential's cell as it was.", "In our tests the cohesive energies of 22 transition metals missed by 0.4 eV per atom on average, and a compound carries its elements' errors in proportion.", "The states at the Fermi level are averaged over about 0.1 eV.", "A label such as Rh1 counts that element's sites, in the structure's order.", "The formation energy is relative to fcc Rh, fcc Pd (ferromagnetic in r²SCAN, unlike the real metal; the moments lower that metal by about 10 meV per Pd atom) and fcc Al.", "Our list of phases has no other structure of this formula, so none was compared."], "caution": "Some of these results are doubtful; see the notes after them.", "values": {"formation_energy_eV_per_atom": -1.094, "energy_above_hull_meV_per_atom": 32, "cohesive_energy_eV_per_atom": 5.5, "band_gap_eV": 0.0, "states_at_fermi_level_per_eV_per_atom": 0.46, "unenhanced_sommerfeld_coefficient_mJ_per_K2_per_mol_of_atoms": 1.09, "density_g_per_cm3": 8.09, "volume_Å3_per_atom": 13.38, "magnetic_order": "none", "dimensions_of_bonding": 3, "is_polar": false, "nearest_neighbours_Å": {"Rh–Al": 2.56, "Pd–Al": 2.6}, "neighbours": {"Rh1": "8 Al (4 at 2.58 and 4 at 2.61 Å), 2 Pd at 2.97 Å and 4 Rh at 2.99 Å", "Rh2": "8 Al (2 at 2.56 and 6 at 2.60 Å), 4 Rh (2 at 2.97 and 2 at 3.02 Å) and 2 Pd at 3.00 Å", "Rh3": "8 Al (2 at 2.56, 4 at 2.58 and 2 at 2.60 Å) and 6 Rh (2 at 2.97, 2 at 2.99 and 2 at 3.02 Å)", "Pd": "8 Al (4 at 2.60 and 4 at 2.62 Å) and 6 Rh (2 at 2.97 and 4 at 3.00 Å)", "Al1": "6 Rh (2 at 2.56, 2 at 2.58 and 2 at 2.60 Å), 2 Pd at 2.60 Å and 6 Al (1 at 2.93, 1 at 3.01 and 4 at 3.02 Å)", "Al2": "7 Rh at 2.56 to 2.61 Å, 1 Pd at 2.62 Å and 6 Al at 2.95 to 3.02 Å"}, "lowest_mixture_of_other_formulas": [{"formula": "RhAl", "space_group": "Pm-3m", "share_of_atoms": 0.833, "formation_energy_eV_per_atom": -1.167, "structure_is_from": "the Materials Project"}, {"formula": "PdAl", "space_group": "P2_13", "share_of_atoms": 0.167, "formation_energy_eV_per_atom": -0.926, "structure_is_from": "the Materials Project"}], "energy_above_that_mixture_meV_per_atom": 32}, "structure": {"cell": {"a": 4.245, "b": 5.935, "c": 12.747}, "sites": [["Rh", "2a", 0, 0, 0], ["Rh", "4i", 0, 0, 0.3332], ["Rh", "4j", 0.5, 0, 0.1649], ["Pd", "2d", 0.5, 0, 0.5], ["Al", "4h", 0, 0.2532, 0.5], ["Al", "8l", 0, 0.2482, 0.1685]], "relaxed_in": "r²SCAN", "before_relaxation": {"source": "a calculated one from the Alexandria database", "space_group": "Immm", "cell": {"a": 4.287, "b": 5.963, "c": 12.877}, "sites": [["Rh", "2a", 0, 0, 0], ["Rh", "4i", 0, 0, 0.3337], ["Rh", "4j", 0.5, 0, 0.1651], ["Pd", "2d", 0.5, 0, 0.5], ["Al", "4h", 0, 0.2536, 0.5], ["Al", "8l", 0, 0.2481, 0.1686]]}}, "notes_on_the_results": {"notes": ["In a separate calculation of its elastic constants at 0 K, a strain lowered the structure's energy, so it came out mechanically unstable. These values are for it undistorted.", "No lower state came from starting with parallel or opposed spins."]}, "run_times": {"relaxation_and_ground_state": ["The learned potential PET-MAD, first guess at the structure, which DFT may not use (12 atoms): 14 s on 4 vCPUs (Intel Xeon).", "r²SCAN single point, 11 runs (12 atoms): from 7 s (192 k-points, light settings) to 26 s (192 k-points, spin-polarised, light settings) on 4 vCPUs, summing to 3.4 min.", "r²SCAN relaxation, 2 runs (12 atoms): 9 s (243 k-points, 7 steps) and 12 s (540 k-points, 5 steps) on 16 vCPUs (AMD EPYC).", "r²SCAN single point with band energies (12 atoms, 320 k-points, bands at 235 k-points): 14 s on 16 vCPUs (AMD EPYC).", "Together these used 24 vCPU-minutes."]}}